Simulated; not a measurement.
{"formula": "Li3Cr3GeO8", "space_group": "R-3m", "property": "refractive index and optical absorption", "method": {"name": "r²SCAN+U by independent particles, moved to HSE06's gap, without excitons, local fields, phonons or spin–orbit coupling", "program": "dft", "known_error": "We have no test on magnets, and in our tests on 54 other crystals with direct gaps over 1.2 eV, it missed the refractive index measured below the gap by 3% on average."}, "notes": ["In a magnet one shift for all transitions is crude, and those within an ion's own shell, which colour many such crystals, are missing. Its magnetic order, with its orbitals, has less symmetry than the given structure, and so adds to any difference between polarisations. Domains, or warmth, would average that part out.", "The onsets share the error of HSE06's gap. In our tests on 44 magnetic insulators of 3d metals, HSE06 missed the measured gap, mostly an edge of absorption, by 0.7 eV on average, and was usually too wide.", "The remaining notes are on the crystal's structure and ground state.", "In our tests on oxides, the gap in r²SCAN with a U missed measured ones by 0.5 eV on average, and was about as often too wide as too narrow.", "r²SCAN+U can choose the wrong magnetic order, or give one to a crystal that really has none."], "caution": "Some of these results are doubtful; see the notes after them.", "structure": {"cell": {"a": 5.802, "c": 14.484}, "sites": [["Li", "9d", 0.5, 0, 0.5], ["Cr", "9e", 0.5, 0, 0], ["Ge", "3a", 0, 0, 0], ["O", "6c", 0, 0, 0.2587], ["O", "18h", 0.1581, 0.8419, 0.0714]], "relaxed_in": "r²SCAN+U (U = 1 eV on Cr)", "starting_structure": "a calculated one from the Alexandria database"}, "values": {"refractive_index_at_long_wavelengths": 1.95, "electronic_permittivity": 3.81, "refractive_index_at_589_nm": 1.99, "refractive_index_at_589_nm_by_polarisation": {"across c": 2.04, "along c": 1.87}, "birefringence_at_long_wavelengths": 0.164, "birefringence_at_589_nm": 0.178, "abbe_number": 39, "onset_of_direct_absorption_at_1_per_μm_eV": 5.26, "onset_above_band_gap_eV": 0.27, "onset_of_direct_absorption_at_10_per_μm_eV": 5.58, "direct_absorption_at_589_nm_per_μm": 0, "efficiency_of_an_ideal_solar_cell_0.5_μm_thick_by_direct_absorption_percent": 0.0}, "ground_state": {"method": "r²SCAN+U", "program": "dft", "energy_above_hull_meV_per_atom": 22, "magnetic_order": "antiferromagnetic", "kind_of_order_is_decided_in_this_method": false}, "notes_on_the_results": {"notes": ["Every transition is moved up by 1.55 eV, which makes the least direct gap 5.05 eV, as in HSE06. The band gap in HSE06 is 4.99 eV, and without phonons nothing is absorbed between the two.", "The transition across r²SCAN+U's least direct gap is forbidden or nearly so: its Kane energy 2|p|²/m is under 0.01 eV. The first transition at that point whose mean Kane energy is 1 eV or more lies 1.76 eV higher.", "Some polarisation reaches 1 per μm at 5.24 eV, and at 5.36 eV all of them do, a spread of 0.12 eV. By axis, it is first reached at 5.25 eV across c and 5.35 eV along c.", "Up to 12 eV, the mean ε₂, smoothed by 0.1 eV, has peaks of 1.6 at 5.9 eV, 5.5 at 7.8 eV and 5.8 at 8.8 eV.", "The order of its spins splits polarisations that the given structure makes alike, so the spread of the onsets is unsure, and the birefringence may owe something to that order.", "The remaining notes are on the crystal's structure and ground state.", "The magnetic order is undecided, since the lowest states are too close to rank with confidence.", "In rougher runs, whose k-points may differ, another magnetic order lies only 0.8 meV per Cr above the one that is given, and has a gap in r²SCAN+U that is about 0.3 eV narrower.", "A non-collinear magnetic order, of which none was calculated, is likely to be lower.", "In its magnetic order, a distortion shifts atoms by up to 0.02 Å, which is averaged out in the structure that is given."]}, "run_times": {"this_property": ["HSE06 single point with band energies (30 atoms, 24 k-points, bands at 6 k-points, spin-polarised): 46 s on 16 vCPUs (AMD EPYC).", "r²SCAN+U single point with independent-particle optics (30 atoms, 150 k-points, 75-point k-mesh for the optics, 214 bands, k·p interpolation between the k-points, spin-polarised): 56 s on 16 vCPUs (AMD EPYC).", "r²SCAN+U single point with independent-particle optics (30 atoms, 150 k-points, 1 k-point for the optics, 72 empty bands, spin-polarised): 3.0 min on 16 vCPUs (Intel Xeon).", "Together these used 75 vCPU-minutes."]}}